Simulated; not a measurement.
{"formula": "Ga2SbP", "space_group": "I-42d", "property": "point defect", "of": {"defect": "P on Sb's site"}, "method": {"name": "HSE06 supercell at one k-point, with the atoms held where r²SCAN left them after a search in PBEsol, and corrected for its size", "program": "VASP 6.6.1, with our DFT code for the band gap and the permittivities, and pydefect 0.10.1 for the correction"}, "notes": ["An electron that might trap itself beside it wasn't sought. Only the nearest neighbours are listed, so longer bonds may be left out.", "The remaining notes are on the crystal's structure and ground state.", "The gap in r²SCAN is typically 20 to 30% too narrow, by our tests.", "With spin–orbit coupling a gap in r²SCAN is usually too narrow, so it needn't be nearer the real one than the gap without."], "structure": {"cell": {"a": 5.795, "c": 11.494}, "sites": [["Ga", "8d", 0.2872, 0.25, 0.125], ["Sb", "4a", 0, 0, 0], ["P", "4b", 0, 0, 0.5]], "relaxed_in": "r²SCAN", "starting_structure": "a calculated one from the Alexandria database"}, "values": {"host_band_gap_eV": 1.6, "stable_charges": [0], "transition_levels": []}, "ground_state": {"method": "r²SCAN", "program": "our DFT code", "energy_above_hull_meV_per_atom": 37, "magnetic_order": "none"}, "notes_on_the_results": {"notes": ["Charges from +2 to −2 were calculated, in a supercell of 48 atoms whose images lie 10.8 Å apart. There, at one mean-value k-point, away from Γ, VASP relaxed 18 defect structures with PBEsol, and then, with r²SCAN, the best at each charge that the defect held. A relaxation stops, often at its first step in the second functional, once it is predicted to gain under 4 meV more in the first or 8 meV in the second, and that gain is counted. One that runs out of steps may have up to 50 meV left. The size correction (after Kumagai and Oba) uses a static permittivity of 14.0.", "VASP then ran HSE06 on one of the defect's structures and on the perfect cell, with the atoms held. Those are the states that were stable in r²SCAN or might become so, and the hybrid hasn't tested any other charge. The valence-band top is the perfect cell's highest level, moved by r²SCAN's step from its k-point to the true top, and the gap of 1.6 eV is HSE06's by our DFT code. These values leave out spin–orbit coupling, which narrows the ground state's gap by 0.10 eV.", "The defect is neutral at every Fermi level, with no level found in the gap. No positive state was found to be stable in the gap. No negative state was found to be stable in the gap.", "Counting from the valence-band top, the study from r²SCAN's energies, in the same gap, has no level in the gap.", "At a charge of 0, it has 4 Ga at 2.44 Å, where Sb had 4 Ga at 2.63 Å."], "on_the_method": {"known_error": "This sort of defect wasn't checked systematically, but donors' levels deeper than 0.1 eV were 0.3 eV from measured ones on average, and anion vacancies' 0.5 eV."}}, "run_times": {"this_property": ["Our DFT code, r²SCAN single point (8 atoms, 75 k-points): 10 s on 4 vCPUs (Intel Xeon Platinum 8259CL).", "Our DFT code, HSE06 single point with band energies (8 atoms, 75 k-points, bands at 3 k-points): 62 s on 16 vCPUs (Intel Xeon).", "Our DFT code, r²SCAN single point with band energies (8 atoms, 5×5×5 k-mesh, bands at 4 k-points): 13 s on 4 vCPUs (Intel Xeon Platinum 8259CL).", "Our DFT code, r²SCAN DFPT Γ-point phonons, permittivity and Born charges with their ground state (8 atoms, 147 k-points, 9×9×9 k-mesh for the density and further k-points of its own for the field's response): 66 s on 16 vCPUs (AMD EPYC).", "pydefect, finite-size charge corrections, 15 runs: 2 to 3 s each on 4 vCPUs, summing to 37 s.", "Its runs, timed or not, include those on the perfect crystal, and the semilocal search for the defect's structures."]}}